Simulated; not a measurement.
{"material": "amorphous Ge₄₃As₉Te₂₅Se₂₃", "nominal_atomic_percent": {"As": 9.0, "Ge": 43.0, "Se": 23.0, "Te": 25.0}, "how_its_cells_were_made": "A learned potential (a NEP) cooled 6 melts of about 100 atoms (starting temperature 1200 K) at 0.7 K/ps, under 0.3 GPa, and another, PET-MAD, annealed them. VASP, in r²SCAN+rVV10 without spin, then relaxed each glass's atoms and volume at 0 K. The melts were cooled under a load, which was chosen to bring six trial glasses near their measured densities. So fast a quench leaves more disorder than a real glass has, and the composition may really crystallise or unmix.", "cell": "Number 4 of 6. One cell's values scatter about the glass's.", "atoms_in_the_cell": {"As": 10, "Ge": 43, "Se": 23, "Te": 25}, "structure": {"method": "A learned potential's quench, last relaxed in r²SCAN+rVV10 by our DFT code.", "cubic_cell_side_angstrom": 14.273, "positions_angstrom": {"As": [[2.66, 7.38, 8.77], [0.68, 13.15, 7.26], [11.28, 0.17, 8.73], [12.11, 0.29, 11.03], [0.25, 13.97, 10.76], [0.83, 0.92, 8.68], [0.7, 5.84, 9.01], [4.12, 5.56, 8.0], [5.58, 5.24, 4.2], [8.44, 5.11, 1.29]], "Ge": [[11.17, 11.47, 6.16], [7.13, 6.59, 2.77], [6.65, 10.26, 4.76], [3.67, 7.3, 11.13], [12.14, 3.68, 2.2], [7.75, 6.95, 6.94], [5.44, 10.06, 2.45], [11.18, 8.53, 9.86], [8.04, 13.32, 12.31], [2.92, 10.35, 2.13], [7.88, 12.91, 7.67], [8.26, 4.45, 6.84], [7.68, 6.25, 13.52], [5.63, 11.35, 0.2], [7.7, 13.46, 2.32], [11.38, 3.14, 4.48], [12.86, 1.86, 7.89], [5.4, 2.73, 5.08], [0.07, 6.71, 11.22], [5.13, 1.9, 11.6], [11.27, 10.65, 13.11], [0.47, 9.63, 9.31], [10.84, 1.39, 13.77], [7.77, 0.98, 8.94], [2.91, 3.04, 4.44], [7.3, 1.76, 0.46], [6.52, 10.04, 12.46], [12.02, 4.17, 8.65], [5.39, 6.68, 6.21], [6.79, 3.27, 12.79], [13.6, 11.15, 3.41], [10.2, 12.55, 4.21], [13.99, 7.71, 7.81], [3.61, 1.97, 8.5], [13.67, 9.91, 1.3], [6.49, 8.55, 8.97], [6.38, 13.78, 14.05], [0.58, 3.33, 11.16], [8.51, 8.58, 12.97], [5.95, 0.13, 5.04], [3.66, 2.74, 1.0], [12.57, 12.57, 7.87], [14.26, 5.2, 4.95]], "Se": [[0.69, 5.16, 12.87], [12.5, 9.82, 5.1], [14.26, 4.86, 2.6], [5.32, 13.26, 3.09], [8.59, 4.55, 11.99], [7.73, 11.47, 10.88], [8.7, 11.22, 2.98], [12.01, 5.09, 5.71], [12.04, 7.16, 11.64], [5.64, 7.89, 1.41], [9.61, 3.49, 8.56], [1.18, 8.83, 11.51], [12.92, 1.98, 0.76], [9.45, 1.88, 1.49], [1.44, 3.7, 6.21], [5.9, 2.63, 2.16], [11.57, 7.74, 7.68], [4.22, 0.62, 13.49], [8.8, 0.98, 11.19], [4.78, 9.58, 10.76], [3.54, 3.34, 10.56], [5.8, 6.17, 9.67], [6.17, 3.17, 7.36]], "Te": [[8.7, 0.13, 5.45], [0.92, 1.2, 12.76], [8.44, 8.02, 4.53], [12.69, 1.08, 5.4], [12.14, 13.22, 2.61], [5.24, 5.23, 13.57], [8.78, 3.51, 4.42], [9.12, 10.56, 7.44], [12.46, 10.93, 10.04], [5.29, 12.59, 6.86], [2.15, 11.48, 8.66], [13.75, 11.72, 13.74], [5.2, 0.06, 9.75], [2.19, 1.22, 2.83], [3.07, 11.69, 14.14], [1.41, 8.27, 1.54], [0.79, 7.64, 5.39], [4.32, 8.94, 5.69], [12.04, 2.95, 11.18], [11.21, 9.2, 1.09], [1.76, 11.71, 4.09], [9.87, 12.82, 14.11], [8.74, 7.71, 10.44], [10.92, 5.85, 1.38], [3.31, 5.22, 2.95]]}}, "density": {"method": "The volume that VASP's r²SCAN+rVV10 gave after the learned potential's quench.", "known_error": "It was about 4% under the measured density in 32 chalcogenide glasses and films.", "g_per_cm3": 5.07}, "thermal_conductivity": {"method": "Calculated by the harmonic theory of Allen and Feldman, in r²SCAN+rVV10 without spin, by our plane-wave PAW DFT code. That relaxed the cell's atoms again at its volume, to 0.003 eV/Å, and found its force constants by perturbation theory, at 300 eV and Γ. They were interpolated to 4×4×4 wavevectors. The long-ranged forces of the Born charges are left out in this cell, where the filled and empty levels at that k-point, which may be a defect's, lie within 0.5 eV, and the levels there are smeared by 0.05 eV. A mode's diffusivity sums its couplings to the others by the heat flux, and we gave that sum's delta function a Gaussian's standard deviation of 0.37 meV, which is four spacings of the lower half of the modes. The modes have Bose–Einstein statistics, and the structure is frozen at every temperature. Anharmonicity, the long free paths of sound waves, any electrons' heat and a film's interfaces are left out.", "known_error": "It usually reads low, and it failed its check on changes. For about 35 chalcogenide glasses and films at room temperature, it gave a median of about 0.75 of the measured value, and 0.6 to 1.15 for eight in ten. Most bulk selenides read about 0.7, as did Ge₂Sb₂Te₅, the best-measured film, while one laboratory's films and two Te-rich glasses mostly read high. It followed the changes among bulk Ge–Ga–Se glasses, but among like tellurides it did worse than assuming none. Other temperatures are unchecked, and many such glasses soften or crystallise below 600 K.", "at_300_k_w_per_m_k": 0.161, "along_x_y_and_z_at_300_k_w_per_m_k": [0.171, 0.162, 0.15], "by_temperature_w_per_m_k": {"100 K": 0.147, "150 K": 0.155, "200 K": 0.158, "250 K": 0.16, "300 K": 0.161, "400 K": 0.162, "500 K": 0.162, "600 K": 0.163}}, "run_times": ["r²SCAN+rVV10 relaxation, perturbation theory and Allen–Feldman sums in our DFT code (101 atoms): 1,199 s on 16 vCPUs (AMD EPYC)."]}